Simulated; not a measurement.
{"formula": "TiZnSn", "space_group": "Amm2", "property": "relaxed structure and formation energy", "method": {"name": "r²SCAN", "program": "dft", "known_error": "On alloys and other crystals with few anions or none in our tests, it missed measured formation enthalpies by 0.05 eV per atom and volumes by 1.5% on average. Its competing phases and elements may have used any of our builds. Put on one zero, their energies agreed within 0.13 meV per atom in nine of ten, but about one magnetic run in fifty ended in another state."}, "notes": ["A learned potential took the relaxation's first steps, and DFT finished it. No distortion of lower symmetry was looked for, except any that an order of spins or orbitals brings, so the crystal may be unstable against one.", "The values with spin–orbit coupling rest on a further run, with no atom moved. All the others leave it out.", "The hull is built from a list of measured and predicted phases of these elements, in the same method. Most of those were relaxed by a learned potential and then loosely by DFT, which in a few left the potential's cell as it was.", "In our tests the cohesive energies of 22 transition metals missed by 0.4 eV per atom on average, and a compound carries its elements' errors in proportion.", "The states at the Fermi level are averaged over about 0.1 eV.", "A label such as Ti1 counts that element's sites, in the structure's order.", "The formation energy is relative to ω-Ti (lower in r²SCAN than its usual form), hcp Zn and grey Sn.", "Our list of phases has no other structure of this formula, so none was compared.", "r²SCAN puts grey tin, the reference for Sn, about 0.1 eV per atom too far below white tin, the metal (against the real difference in Mehl et al., arXiv:2010.07168). So a metal's formation energy can be about 0.1 eV too high for each Sn atom, as our fit to measured intermetallics also finds, with a wide scatter. That changes its energy above the hull only where elemental Sn is a competing phase."], "structure": {"cell": {"a": 4.119, "b": 4.06, "c": 12.694}, "sites": [["Ti", "2a", 0, 0, 0], ["Ti", "2a", 0, 0, 0.3077], ["Zn", "2a", 0, 0, 0.6441], ["Zn", "2b", 0.5, 0, 0.4871], ["Sn", "2b", 0.5, 0, 0.1497], ["Sn", "2b", 0.5, 0, 0.8419]], "relaxed_in": "r²SCAN", "before_relaxation": {"source": "a calculated one from the Alexandria database", "space_group": "Amm2", "cell": {"a": 4.142, "b": 4.097, "c": 12.778}, "sites": [["Ti", "2a", 0, 0, 0], ["Ti", "2a", 0, 0, 0.3078], ["Zn", "2a", 0, 0, 0.6446], ["Zn", "2b", 0.5, 0, 0.4869], ["Sn", "2b", 0.5, 0, 0.1501], ["Sn", "2b", 0.5, 0, 0.8413]]}}, "values": {"formation_energy_eV_per_atom": -0.212, "energy_above_hull_meV_per_atom": 74, "cohesive_energy_eV_per_atom": 3.35, "band_gap_eV": 0.0, "states_at_fermi_level_per_eV_per_atom": 0.47, "unenhanced_sommerfeld_coefficient_mJ_per_K2_per_mol_of_atoms": 1.1, "density_g_per_cm3": 7.26, "volume_Å3_per_atom": 17.69, "magnetic_order": "none", "formation_energy_with_spin_orbit_eV_per_atom": -0.212, "band_gap_with_spin_orbit_eV": 0.0, "states_at_fermi_level_with_spin_orbit_per_eV_per_atom": 0.47, "dimensions_of_bonding": 3, "is_polar": true, "nearest_neighbours_Å": {"Ti–Zn": 2.73, "Zn–Sn": 2.74, "Ti–Sn": 2.8}, "neighbours": {"Ti1": "6 Zn (2 at 2.73 and 4 at 2.90 Å), 4 Sn (2 at 2.80 and 2 at 2.88 Å) and 2 Ti at 3.17 Å [cuboctahedron]", "Ti2": "6 Sn (2 at 2.87 and 4 at 2.92 Å), 4 Zn (2 at 2.90 and 2 at 3.07 Å) and 2 Ti at 3.17 Å [cuboctahedron]", "Zn1": "4 Ti (2 at 2.73 and 2 at 2.90 Å), 2 Zn at 2.87 Å and 6 Sn (4 at 2.89 and 2 at 3.25 Å) [cuboctahedron]", "Zn2": "4 Sn (2 at 2.74 and 2 at 2.90 Å), 2 Zn at 2.87 Å and 6 Ti (4 at 2.90 and 2 at 3.07 Å) [cuboctahedron]", "Sn1": "4 Ti (2 at 2.80 and 2 at 2.87 Å), 6 Zn (4 at 2.89 and 2 at 2.90 Å) and 2 Sn at 3.17 Å [cuboctahedron]", "Sn2": "4 Zn (2 at 2.74 and 2 at 3.25 Å), 6 Ti (2 at 2.88 and 4 at 2.92 Å) and 2 Sn at 3.17 Å [cuboctahedron]"}, "lowest_mixture_of_other_formulas": [{"formula": "Ti2Zn5Sn", "space_group": "Pbam", "share_of_atoms": 0.52, "formation_energy_eV_per_atom": -0.253, "structure_is_by_analogy": true}, {"formula": "Ti2Sn3", "space_group": "Cmce", "share_of_atoms": 0.406, "formation_energy_eV_per_atom": -0.303, "structure_is_from": "the Materials Project"}, {"formula": "Ti5ZnSn3", "space_group": "P6_3/mcm", "share_of_atoms": 0.073, "formation_energy_eV_per_atom": -0.424, "structure_is_by_analogy": true}], "energy_above_that_mixture_meV_per_atom": 74}, "notes_on_the_results": {"notes": ["No lower state came from starting with parallel or opposed spins."]}, "run_times": {"relaxation_and_ground_state": ["The learned potential PET-MAD, first guess at the structure, which DFT may not use (6 atoms): 17 s on 4 vCPUs (Intel Xeon).", "r²SCAN single point, 11 runs: from 15 s (6 atoms, 120 k-points, spin-polarised) to 56 s (12 atoms, 144 k-points, spin-polarised, light settings) on 4 vCPUs (Intel Xeon), summing to 5.8 min.", "r²SCAN relaxation (6 atoms, 324 k-points, 5 steps): 28 s on 4 vCPUs (Intel Xeon).", "r²SCAN single point with band energies (6 atoms, 400 k-points, bands at 351 k-points): 14 s on 16 vCPUs (Intel Xeon).", "r²SCAN single point with density of states (6 atoms, 300 k-points, 2,400-point k-mesh for the density of states): 12 s on 16 vCPUs (Intel Xeon).", "r²SCAN+SOC single point with density of states (6 atoms, 300 k-points, 2,400-point k-mesh for the density of states): 17 s on 16 vCPUs (AMD EPYC).", "Together these used 38 vCPU-minutes."]}}